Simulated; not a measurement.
{"formula": "RbCuPS4", "space_group": "I4/mcm", "property": "electric field gradients and quadrupole couplings", "method": {"name": "r²SCAN+rVV10", "program": "dft", "known_error": "In our tests on 74 crystals, none a known magnet or with a U, 83 quadrupole couplings lay typically 10% from the measured ones, but small ones can be far off, and in four salts with nearly degenerate d orbitals Fe's Mössbauer splittings were mostly 1.6 to 3 times too large."}, "notes": ["The gradients are for atoms at rest. Vzz is the tensor's principal value of largest size. A coupling is the size of eQVzz/h, for the isotope's tabulated quadrupole moment Q (Stone, IAEA, INDC(NDS)-0833, 2021).", "The gradients are those of the magnetic state, whose order, uneven filling of the orbitals or slight distortion can give a site a gradient or an asymmetry that the structure's symmetry forbids. Where it makes a site's atoms differ, the largest is given. An NQR line leaves out the hyperfine field of that order, which would split it.", "The remaining notes are on the crystal's structure and ground state.", "Without a U, the gap in r²SCAN+rVV10 of a compound with moments on an open d shell can be several times too narrow.", "r²SCAN+rVV10 can choose the wrong magnetic order, or give one to a crystal that really has none."], "values": {"sites": {"Rb": {"Vzz_1e21_V_per_m2": 3.73, "asymmetry": 0.0, "isotope": "87Rb", "quadrupole_coupling_size_MHz": 12.0, "highest_NQR_line_MHz": 6.02}, "Cu": {"Vzz_1e21_V_per_m2": -2.4, "asymmetry": 0.31, "Vzz_axis": "at right angles to c", "isotope": "63Cu", "quadrupole_coupling_size_MHz": 12.8, "highest_NQR_line_MHz": 6.5}, "P": {"Vzz_1e21_V_per_m2": -0.59, "asymmetry": 0.0}, "S": {"Vzz_1e21_V_per_m2": 16.6, "asymmetry": 0.59, "isotope": "33S", "quadrupole_coupling_size_MHz": 27.9, "highest_NQR_line_MHz": 14.7}}}, "structure": {"cell": {"a": 8.111, "c": 12.01}, "sites": [["Rb", "4a", 0, 0, 0.25], ["Cu", "4d", 0, 0.5, 0], ["P", "4b", 0, 0.5, 0.25], ["S", "16l", 0.1368, 0.6368, 0.1402]], "relaxed_in": "r²SCAN+rVV10", "starting_structure": "a calculated one from the Open Quantum Materials Database"}, "ground_state": {"method": "r²SCAN+rVV10", "program": "dft", "energy_above_hull_meV_per_atom": 30, "magnetic_order": "antiferromagnetic"}, "notes_on_the_results": {"notes": ["By Löwdin's projections, Cu's d orbitals hold 9.57 electrons, and dxy + dx²−y² − (dxz + dyz)/2 − dz² is −0.35, with z along the axis of Vzz. These counts move charge from anions to cations, so they compare only between sites with like neighbours, and to about 0.03 electron. A positive imbalance makes Vzz more positive, but uneven p orbitals, which aren't counted, often outweigh it."]}, "run_times": {"this_property": ["r²SCAN+rVV10 single point with electric field gradients (28 atoms, 75 k-points, spin-polarised): 24 s on 16 vCPUs (AMD EPYC).", "r²SCAN+rVV10 single point (28 atoms, 75 k-points, spin-polarised): 19 s on 16 vCPUs (AMD EPYC).", "Together these used 11 vCPU-minutes."]}}